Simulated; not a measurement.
{"series": "Core levels after adsorption of the compounds MMe3 on AlN(0001), with NH₂ on three in four of the top Al atoms and NH₃ on the rest", "what_changes": "the central atom M", "about": "These values are gathered from the members' own records, and the series may have further members that aren't given here. A pair of members is compared in the methods that have both. The methods disagree on it if two put it in opposite orders, each by more than any stated margin, and it's otherwise too close to tell if one is within that margin. Signs are counted likewise. A percentage is null where the mean size is within the margin. Agreement between methods doesn't show that they're right.", "quantities": [{"quantity": "shift of the named atom's line from the free molecule's, in eV", "methods_and_checks": ["Plane-wave PAW DFT in VASP 6.6.1, as the difference of total energies with and without a core hole, corrected on a surface for the hole's periodic images. Each functional takes the same structure, which r²SCAN+rVV10 in our DFT code relaxed, mostly from a learned potential's proposal. Each element's binding energies are tied to one measured line, so the functionals' agreement on their size shows little, and it's their changes between members that test them. The runs have a frozen core, and on our test molecules r²SCAN's 2p shifts of Al, Si, P and S were on average 6 to 7% larger than all-electron PySCF's, by up to 0.6 eV, and some metals' were off by as large a share or more. A small shift whose initial- and final-state parts nearly cancel can be off by a larger one. A member with unlike atoms of an element gives the sort that its note names. Unless the quantity names an element, that atom can be of another element from one member to the next, as the one that binds comes first. Outside metals each face has its own zero, its vacuum level, so a change of binding energy between faces includes that of their potentials, and spectra wouldn't show it as it stands. Members can differ in their site and coverage, and their own records have the known errors."], "members": [{"member": "AlMe3", "note": "2p3/2 of Al in AlMe3, bonded to 3 C, and to N of the surface; counted from free AlMe3's Al bonded to 3 C; its own record has a doubt; its sort is unchecked against measurements", "r²SCAN": -3.06, "HSE06": -3.09, "PBEsol": -3.1}, {"member": "GaMe3", "note": "2p3/2 of Ga in GaMe3, bonded to 3 C, and to N of the surface; counted from free GaMe3's Ga bonded to 3 C; its own record has a doubt; its sort is unchecked against measurements", "r²SCAN": -2.72, "HSE06": -2.72, "PBEsol": -2.75}], "agreement": {"margin": 0.1, "all methods": {"on_each_member's_sign": {"agree": 2, "disagree": 0}, "on_each_pair's_order": {"agree": 1, "disagree": 0}}, "HSE06 against r²SCAN": {"on_each_member's_sign": {"agree": 2, "disagree": 0}, "on_each_pair's_order": {"agree": 1, "disagree": 0}, "mean_difference": -0.015, "mean_absolute_difference_as_percent_of_the_mean_size": 0.5, "mean_absolute_difference_in_changes_between_members_as_percent_of_their_mean_size": 8.8}, "PBEsol against r²SCAN": {"on_each_member's_sign": {"agree": 2, "disagree": 0}, "on_each_pair's_order": {"agree": 1, "disagree": 0}, "mean_difference": -0.035, "mean_absolute_difference_as_percent_of_the_mean_size": 1.2, "mean_absolute_difference_in_changes_between_members_as_percent_of_their_mean_size": 2.9}}}, {"quantity": "C 1s binding energy from the clean face's vacuum level, in eV", "methods_and_checks": ["Plane-wave PAW DFT in VASP 6.6.1, as the difference of total energies with and without a core hole, corrected on a surface for the hole's periodic images. Each functional takes the same structure, which r²SCAN+rVV10 in our DFT code relaxed, mostly from a learned potential's proposal. Each element's binding energies are tied to one measured line, so the functionals' agreement on their size shows little, and it's their changes between members that test them. The runs have a frozen core, and on our test molecules r²SCAN's 2p shifts of Al, Si, P and S were on average 6 to 7% larger than all-electron PySCF's, by up to 0.6 eV, and some metals' were off by as large a share or more. A small shift whose initial- and final-state parts nearly cancel can be off by a larger one. A member with unlike atoms of an element gives the sort that its note names. Unless the quantity names an element, that atom can be of another element from one member to the next, as the one that binds comes first. Outside metals each face has its own zero, its vacuum level, so a change of binding energy between faces includes that of their potentials, and spectra wouldn't show it as it stands. Members can differ in their site and coverage, and their own records have the known errors."], "members": [{"member": "AlMe3", "note": "1s of C in AlMe3, bonded to 3 H and Al; its own record has a doubt; its sort is unchecked against measurements", "r²SCAN": 287.02, "HSE06": 287.03, "PBEsol": 287.12}, {"member": "GaMe3", "note": "1s of C in GaMe3, bonded to 3 H and Ga; its own record has a doubt; its sort is unchecked against measurements", "r²SCAN": 287.46, "HSE06": 287.47, "PBEsol": 287.53}], "agreement": {"margin": 0.1, "all methods": {"on_each_member's_sign": {"agree": 2, "disagree": 0}, "on_each_pair's_order": {"agree": 1, "disagree": 0}}, "HSE06 against r²SCAN": {"on_each_member's_sign": {"agree": 2, "disagree": 0}, "on_each_pair's_order": {"agree": 1, "disagree": 0}, "mean_difference": 0.01, "mean_absolute_difference_as_percent_of_the_mean_size": 0.0, "mean_absolute_difference_in_changes_between_members_as_percent_of_their_mean_size": 0.0}, "PBEsol against r²SCAN": {"on_each_member's_sign": {"agree": 2, "disagree": 0}, "on_each_pair's_order": {"agree": 1, "disagree": 0}, "mean_difference": 0.085, "mean_absolute_difference_as_percent_of_the_mean_size": 0.0, "mean_absolute_difference_in_changes_between_members_as_percent_of_their_mean_size": 6.8}}}, {"quantity": "shift from the substrate's own line, of a surface atom that the species has changed, in eV", "methods_and_checks": ["Plane-wave PAW DFT in VASP 6.6.1, as the difference of total energies with and without a core hole, corrected on a surface for the hole's periodic images. Each functional takes the same structure, which r²SCAN+rVV10 in our DFT code relaxed, mostly from a learned potential's proposal. Each element's binding energies are tied to one measured line, so the functionals' agreement on their size shows little, and it's their changes between members that test them. The runs have a frozen core, and on our test molecules r²SCAN's 2p shifts of Al, Si, P and S were on average 6 to 7% larger than all-electron PySCF's, by up to 0.6 eV, and some metals' were off by as large a share or more. A small shift whose initial- and final-state parts nearly cancel can be off by a larger one. A member with unlike atoms of an element gives the sort that its note names. Unless the quantity names an element, that atom can be of another element from one member to the next, as the one that binds comes first. Outside metals each face has its own zero, its vacuum level, so a change of binding energy between faces includes that of their potentials, and spectra wouldn't show it as it stands. Members can differ in their site and coverage, and their own records have the known errors."], "members": [{"member": "AlMe3", "note": "1s of surface N bonded to 2 H and Al, and to Al of the species; its own record has a doubt; its sort is unchecked against measurements. Its polar slab has a field that, by a PBEsol test of one ending, lowers the top's lines against the substrate's own by roughly 0.55 eV, which can be most of a shift.", "r²SCAN": 1.26, "HSE06": 1.21, "PBEsol": 1.11}, {"member": "GaMe3", "note": "1s of surface N bonded to 2 H and Al, and to Ga of the species; its own record has a doubt; its sort is unchecked against measurements. Its polar slab has a field that, by a PBEsol test of one ending, lowers the top's lines against the substrate's own by roughly 0.55 eV, which can be most of a shift.", "r²SCAN": 1.0, "HSE06": 0.97, "PBEsol": 0.89}], "agreement": {"margin": 0.1, "all methods": {"on_each_member's_sign": {"agree": 2, "disagree": 0}, "on_each_pair's_order": {"agree": 1, "disagree": 0}}, "HSE06 against r²SCAN": {"on_each_member's_sign": {"agree": 2, "disagree": 0}, "on_each_pair's_order": {"agree": 1, "disagree": 0}, "mean_difference": -0.04, "mean_absolute_difference_as_percent_of_the_mean_size": 3.5, "mean_absolute_difference_in_changes_between_members_as_percent_of_their_mean_size": 7.7}, "PBEsol against r²SCAN": {"on_each_member's_sign": {"agree": 2, "disagree": 0}, "on_each_pair's_order": {"agree": 1, "disagree": 0}, "mean_difference": -0.13, "mean_absolute_difference_as_percent_of_the_mean_size": 11.5, "mean_absolute_difference_in_changes_between_members_as_percent_of_their_mean_size": 15.4}}}]}